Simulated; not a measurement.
{"formula": "RbMnZnH6", "space_group": "P-6m2", "property": "electric field gradients and quadrupole couplings", "method": {"name": "r²SCAN", "program": "dft", "known_error": "In our tests on 74 crystals, none a known magnet or with a U, 83 quadrupole couplings lay typically 10% from the measured ones, but small ones can be far off, and in four salts with nearly degenerate d orbitals Fe's Mössbauer splittings were mostly 1.6 to 3 times too large."}, "notes": ["The gradients are for atoms at rest. Vzz is the tensor's principal value of largest size. A coupling is the size of eQVzz/h, for the isotope's tabulated quadrupole moment Q (Stone, IAEA, INDC(NDS)-0833, 2021).", "The gradients are those of the magnetic state, whose order, uneven filling of the orbitals or slight distortion can give a site a gradient or an asymmetry that the structure's symmetry forbids. Where it makes a site's atoms differ, the largest is given. An NQR line leaves out the hyperfine field of that order, which would split it.", "Our tests had no ²H.", "The remaining notes are on the crystal's structure and ground state.", "r²SCAN can choose the wrong magnetic order, or give one to a crystal that really has none."], "caution": "The crystal's structure or ground state is in some doubt; see the notes after the results.", "values": {"sites": {"Rb": {"Vzz_1e21_V_per_m2": -2.74, "asymmetry": 0.0, "isotope": "87Rb", "quadrupole_coupling_size_MHz": 8.84, "highest_NQR_line_MHz": 4.42}, "Mn": {"Vzz_1e21_V_per_m2": -8.43, "asymmetry": 0.0, "Vzz_axis": "along c", "isotope": "55Mn", "quadrupole_coupling_size_MHz": 67.3, "highest_NQR_line_MHz": 20.2}, "Zn": {"Vzz_1e21_V_per_m2": 7.06, "asymmetry": 0.0, "isotope": "67Zn", "quadrupole_coupling_size_MHz": 20.8, "highest_NQR_line_MHz": 6.25}, "H": {"Vzz_1e21_V_per_m2": 0.82, "asymmetry": 0.32, "isotope": "2H", "quadrupole_coupling_size_MHz": 0.057, "highest_NQR_line_MHz": 0.047}}}, "structure": {"cell": {"a": 4.587, "c": 5.713}, "sites": [["Rb", "1a", 0, 0, 0], ["Mn", "1d", "1/3", "2/3", 0.5], ["Zn", "1f", "2/3", "1/3", 0.5], ["H", "6n", 0.4819, 0.5181, 0.3059]], "relaxed_in": "r²SCAN", "starting_structure": "a calculated one from the Alexandria database"}, "ground_state": {"method": "r²SCAN", "program": "dft", "energy_above_hull_meV_per_atom": 57, "magnetic_order": "antiferromagnetic"}, "notes_on_the_results": {"notes": ["By Löwdin's projections, Mn's d orbitals hold 5.93 electrons, and dxy + dx²−y² − (dxz + dyz)/2 − dz² is −0.45, with z along the axis of Vzz. These counts move charge from anions to cations, so they compare only between sites with like neighbours, and to about 0.03 electron. A positive imbalance makes Vzz more positive, but uneven p orbitals, which aren't counted, often outweigh it.", "The remaining notes are on the crystal's structure and ground state.", "Without a U, the gap in r²SCAN of a compound with moments on an open d shell can be several times too narrow."]}, "run_times": {"this_property": ["r²SCAN single point with electric field gradients (18 atoms, 256 k-points, spin-polarised): 55 s on 4 vCPUs (Intel Xeon).", "r²SCAN single point (18 atoms, 256 k-points, spin-polarised): 85 s on 4 vCPUs (Intel Xeon).", "Together these used 9.3 vCPU-minutes."]}}